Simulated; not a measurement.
{"formula": "La2MnO5", "space_group": "P2_1/c", "property": "relaxed structure and formation energy", "method": {"name": "r²SCAN+U (U = 1.7 eV on Mn)", "program": "dft", "known_error": "On oxides and halides with a U in our tests, it missed measured formation enthalpies by 0.03 eV per atom and volumes by 1% on average. Its competing phases and elements may have used any of our builds. Put on one zero, their energies agreed within 0.13 meV per atom in nine of ten, but about one magnetic run in fifty ended in another state."}, "notes": ["A learned potential took the relaxation's first steps, and DFT finished it. No distortion of lower symmetry was looked for, except any that an order of spins or orbitals brings, so the crystal may be unstable against one.", "The hull is built from a list of measured and predicted phases of these elements, in the same method. Most of those were relaxed by a learned potential and then loosely by DFT, which in a few left the potential's cell as it was.", "The energies of the metals with a U, and of O₂, F₂ and Cl₂, each have a shift that is fitted to measured formation enthalpies.", "A label such as La1 counts that element's sites, in the structure's order.", "The formation energy is relative to double hcp La, Mn's fitted energy and O₂'s fitted energy.", "In our tests on oxides, the gap in r²SCAN with a U missed measured ones by 0.5 eV on average, and was about as often too wide as too narrow.", "r²SCAN+U can choose the wrong magnetic order, or give one to a crystal that really has none."], "caution": "Some of these results are doubtful; see the notes after them.", "values": {"formation_energy_eV_per_atom": -3.148, "energy_above_hull_meV_per_atom": 0, "band_gap_eV": 1.75, "gap_is_direct": true, "least_direct_gap_eV": 1.75, "density_g_per_cm3": 6.82, "volume_Å3_per_atom": 12.57, "magnetic_order": "antiferromagnetic", "kind_of_order_is_decided_in_this_method": true, "net_moment_μB_per_formula_unit": 0.0, "dimensions_of_bonding": 3, "is_polar": false, "nearest_neighbours_Å": {"Mn–O": 1.84, "La–O": 2.35}, "neighbours": {"La1": "11 O at 2.35 to 3.23 Å", "La2": "10 O at 2.42 to 2.91 Å [2 more O at 3.18 to 3.19 Å]", "Mn": "6 O at 1.84 to 1.96 Å [MnO₆ octahedron, angles 85 to 96°]", "O1": "5 La (4 at 2.35 to 2.51 and 1 at 3.21 Å)", "O2 and O3": "1 Mn at 1.84 to 1.85 Å and 4 La at 2.42 to 2.89 Å", "O4 and O5": "2 Mn at 1.93 to 1.96 Å (158 to 161° apart) and 3 La at 2.48 to 2.91 Å"}, "shortest_distances_of_other_pairs_Å": {"La–Mn": 3.25, "La–La": 3.59, "Mn–Mn": 3.8}, "lowest_mixture_of_other_formulas": [{"formula": "La4Mn3O12", "space_group": "C2/m", "share_of_atoms": 0.792, "formation_energy_eV_per_atom": -2.978, "structure_is_from": "our own calculations"}, {"formula": "La2O3", "space_group": "P-3m1", "share_of_atoms": 0.208, "formation_energy_eV_per_atom": -3.771, "structure_is_from": "the Materials Project"}], "energy_above_that_mixture_meV_per_atom": -4}, "structure": {"cell": {"a": 9.568, "b": 5.641, "c": 7.595, "beta": 101.07}, "sites": [["La", "4e", 0.0773, 0.2348, 0.3908], ["La", "4e", 0.3316, 0.7533, 0.9589], ["Mn", "4e", 0.3616, 0.2484, 0.2147], ["O", "4e", 0.067, 0.6957, 0.892], ["O", "4e", 0.2145, 0.0329, 0.1502], ["O", "4e", 0.2328, 0.0092, 0.7098], ["O", "4e", 0.3635, 0.1832, 0.4653], ["O", "4e", 0.4868, 0.5253, 0.7111]], "relaxed_in": "r²SCAN+U (U = 1.7 eV on Mn)", "before_relaxation": {"source": "a guess, made by putting other elements into another crystal's structure, and relaxing or resizing it with learned potentials", "space_group": "P2_1/c", "cell": {"a": 9.484, "b": 5.679, "c": 7.585, "beta": 100.81}, "sites": [["La", "4e", 0.075, 0.2365, 0.3881], ["La", "4e", 0.3311, 0.7495, 0.9611], ["Mn", "4e", 0.3613, 0.2475, 0.2148], ["O", "4e", 0.0685, 0.6891, 0.8936], ["O", "4e", 0.2093, 0.0401, 0.1486], ["O", "4e", 0.2356, 0.0059, 0.7127], ["O", "4e", 0.365, 0.1826, 0.4659], ["O", "4e", 0.4807, 0.5373, 0.7119]]}}, "notes_on_the_results": {"notes": ["Through its 11 O, La1 shares faces with 10 La and 2 Mn, and corners with 7 La and 2 Mn. Through its 10 O, La2 shares faces with 6 La and 2 Mn, edges with 2 La and 4 Mn, and corners with 7 La. Through its 6 O, Mn shares faces with 4 La, edges with 4 La, and corners with 2 La and 4 Mn (Mn–O–Mn 158 to 161°).", "Learned potentials relaxed some other structures of this formula and put them higher, and DFT didn't calculate them. The nearest is in space group I4/m, and is estimated to lie about 210 meV per atom higher.", "The relaxed crystal is itself among the listed phases, one built by analogy with a form of La₂RuO₅.", "In rougher runs, whose k-points may differ, another magnetic order lies only 0.4 meV per Mn below the one that is given, and has a gap in r²SCAN+U that is about 0.5 eV narrower.", "Occupations of the d shells' natural orbitals, out of 1 for each spin, with U = 1.7 eV on Mn: Mn, majority 0.99 × 3, 0.50, 0.46 and minority 0.34, 0.30, 0.14 × 2, 0.13.", "The band gap is direct, at Γ."]}, "run_times": {"relaxation_and_ground_state": ["The learned potential PET-OMat, first guess at the structure, which DFT may not use (32 atoms): 14 s on 4 vCPUs (AMD EPYC).", "r²SCAN+U single point, 17 runs (spin-polarised): from 10 s (32 atoms, 24 k-points, light settings) to 37 s (32 atoms, 96 k-points) on 16 vCPUs (AMD EPYC), summing to 5.3 min.", "r²SCAN+U single point (32 atoms, 24 k-points, light settings): 22 s on 4 vCPUs (AMD EPYC).", "r²SCAN+U relaxation, 2 runs (32 atoms, 24 k-points, spin-polarised): 29 s (8 steps) and 29 s (5 steps) on 16 vCPUs (AMD EPYC).", "r²SCAN+U single point with band energies, 2 runs (32 atoms, 96 k-points, spin-polarised): 45 s (bands at 8 k-points) and 1.9 min (bands at 104 k-points) on 16 vCPUs (AMD EPYC).", "Together these used 2.4 vCPU-hours."]}}